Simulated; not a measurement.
{"formula": "RhGa3", "space_group": "P4_2/mnm", "property": "relaxed structure and ground state", "method": {"name": "PBE+D3", "program": "dft", "in_general": "The crystal is relaxed with density functional theory in a plane-wave PAW code, using PBE+D3, with spin. That is PBE, a GGA functional, with the D3(BJ) correction for dispersion forces. DFT starts from a learned potential's guess (PET-MAD or PET-OMat) where that lies near the starting structure, and from the starting structure too where the guess goes far. A few collinear magnetic orders are tried wherever a moment survives, and the relaxation keeps the starting symmetry unless such an order lowers it. All this is at 0 K, for perfectly ordered crystals, without zero-point energy, spin–orbit coupling or a Hubbard U."}, "structure": {"cell": {"a": 6.498, "c": 6.536}, "sites": [["Rh", "4f", 0.1577, 0.1577, 0], ["Ga", "4c", 0, 0.5, 0], ["Ga", "8j", 0.3561, 0.3561, 0.2472]], "relaxed_in": "PBE+D3", "starting_structure": "a calculated one from the Materials Project", "before_relaxation": {"space_group": "P4_2/mnm", "cell": {"a": 6.484, "c": 6.594}, "sites": [["Rh", "4f", 0.1601, 0.1601, 0], ["Ga", "4c", 0, 0.5, 0], ["Ga", "8j", 0.3571, 0.3571, 0.2493]]}}, "values": {"volume_Å3_per_atom": 17.25, "density_g_per_cm3": 7.51, "formation_energy_eV_per_atom": -0.405, "band_gap_eV": 0.0, "magnetic_order": "none"}, "notes_on_the_results": {"notes": ["Relaxed RhGa₃: space group P4_2/mnm, 16 atoms in the primitive cell, 17.25 Å³ per atom, 7.51 g/cm³", "Neighbours: Rh has 8 Ga (2 at 2.44, 2 at 2.45 and 4 at 2.56 Å) and 1 Rh at 2.90 Å. Ga1 has 2 Rh at 2.45 Å (180° apart) and 8 Ga (4 at 2.97 and 4 at 2.99 Å). Ga2 has 3 Rh (1 at 2.44 and 2 at 2.56 Å) and 5 Ga (1 at 2.65, 2 at 2.97 and 2 at 2.99 Å).", "Formation energy: −0.405 eV per atom, from fcc Rh (space group Fm-3m) and α-Ga (space group Cmce).", "Magnetism: no moments survive from a start with parallel spins.", "Band gap (PBE+D3): none, as the valence and conduction bands overlap, by at least 0.57 eV. The density of states at the Fermi level, averaged over about 0.1 eV, is 0.19 per eV per atom."]}, "run_times": {"this_calculation": ["PBE+D3 single point, 4 runs (16 atoms): from 5 s (128 k-points, light settings) to 11 s (320 k-points) on 4 vCPUs (AMD EPYC), summing to 31 s.", "PBE+D3 relaxation (16 atoms, 128 k-points, 6 steps): 15 s on 4 vCPUs (AMD EPYC).", "PBE+D3 single point with band energies, 2 runs (16 atoms, 180 k-points): 9 s (bands at 98 k-points) and 22 s (bands at 271 k-points) on 16 vCPUs.", "PBE+D3 single point with band energies, 2 runs (16 atoms, 180 k-points): 11 s (bands at 16 k-points) and 11 s (bands at 14 k-points) on 4 vCPUs (AMD EPYC).", "s-dftd3, D3 dispersion energies at several volumes (16 atoms): 1 s on 4 vCPUs (Intel Xeon).", "Together these used 13 vCPU-minutes."]}}